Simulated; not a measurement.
{"formula": "CdZnO2", "space_group": "Pna2_1", "property": "Seebeck coefficient against doping and temperature", "of": {"carriers": "electrons"}, "method": {"name": "Boltzmann equation at a constant relaxation time, on r²SCAN's bands with spin–orbit coupling", "program": "The DFT code and BoltzTraP2 26.3.1", "known_error": "In our tests on 18 doped crystals with gaps under 1 eV in r²SCAN, it missed 76 measured coefficients by 24 μV/K in the median, and nine in ten by under 100."}, "notes": ["BoltzTraP2 interpolated the bands from 123 k-points that symmetry leaves distinct, and misses further points near the edges by about 1 meV.", "The undoped values hang on the gap, and the coefficient above all on the assumption that electrons and holes have the same relaxation time. At 300 K they hold only for a perfect crystal, since a real one's defects can outnumber so few carriers. At 300 K the coefficient can be tens of μV/K off, since the sums count no state over 18 kT from the Fermi level.", "Each mass is that of one parabolic band with as many electrons and the same conductivity or Seebeck coefficient. Those are of the electrons alone, and count the undoped crystal's own among them.", "The values without an axis are for grains of all orientations side by side.", "While one sign of carrier conducts, the coefficient depends on how the relaxation time changes with energy, and not on its length. The second set of values has scattering in proportion to the density of states, which in doped crystals missed measurements by more, nearly always falling short, and sometimes had the wrong sign.", "The highest power factor is sought among the dopings of 10¹⁷ to 10²¹ per cm³ that give the coefficient the carriers' own sign, and leave the Fermi level within 0.5 eV of the gap.", "Doping only moves the Fermi level in the static crystal's bands, which is crude at 10²¹ per cm³. Phonon drag and polarons are left out, and whether the crystal can be so doped or so heated isn't calculated.", "The remaining notes are on the crystal's structure and ground state.", "The gap of an oxide of Zn, Cd, In or tetravalent Sn in r²SCAN is often half the real one."], "caution": "Some of these results are doubtful; see the notes after them.", "structure": {"cell": {"a": 5.896, "b": 6.891, "c": 5.452}, "sites": [["Cd", "4a", 0.0898, 0.1229, 0], ["Zn", "4a", 0.0765, 0.6266, 0.0028], ["O", "4a", 0.0614, 0.6076, 0.3634], ["O", "4a", 0.1004, 0.1423, 0.4069]], "relaxed_in": "r²SCAN", "starting_structure": "a calculated one from the Alexandria database"}, "values": {"net_doping_per_cm3": [1e+18, 1e+19, 1e+20, 1e+21], "seebeck_coefficient_microvolt_per_K": {"300 K": [-222, -80, -26, null], "600 K": [-303, -147, -53, null], "900 K": [-224, -190, -78, null]}, "seebeck_coefficient_with_scattering_by_density_of_states_microvolt_per_K": {"300 K": [-164, -38, -6, null], "600 K": [-243, -85, -13, null], "900 K": [-202, -122, -23, null]}, "seebeck_coefficient_by_axis_microvolt_per_K": {"a": {"300 K": [-221, -79, -26, null], "600 K": [-302, -146, -52, null], "900 K": [-219, -188, -78, null]}, "b": {"300 K": [-221, -79, -26, null], "600 K": [-302, -146, -52, null], "900 K": [-222, -188, -77, null]}, "c": {"300 K": [-223, -81, -27, null], "600 K": [-307, -149, -54, null], "900 K": [-232, -192, -80, null]}}, "conductivity_over_relaxation_time_1e18_per_ohm_m_s": {"300 K": [0.21, 1.8, 11, null], "600 K": [0.2, 1.6, 11, null], "900 K": [0.6, 1.6, 11, null]}, "conductivity_over_relaxation_time_by_axis_1e18_per_ohm_m_s": {"a": {"300 K": [0.22, 1.8, 11, null], "600 K": [0.21, 1.7, 11, null], "900 K": [0.6, 1.6, 11, null]}, "b": {"300 K": [0.22, 1.9, 11, null], "600 K": [0.21, 1.7, 11, null], "900 K": [0.62, 1.6, 11, null]}, "c": {"300 K": [0.2, 1.7, 11, null], "600 K": [0.19, 1.6, 11, null], "900 K": [0.57, 1.5, 10, null]}}, "undoped_seebeck_coefficient_microvolt_per_K": {"300 K": -678, "600 K": -328, "900 K": -218}, "undoped_seebeck_coefficient_with_scattering_by_density_of_states_microvolt_per_K": {"300 K": -739, "600 K": -341, "900 K": -214}, "undoped_seebeck_coefficient_by_axis_microvolt_per_K": {"a": {"300 K": -666, "600 K": -321, "900 K": -212}, "b": {"300 K": -661, "600 K": -323, "900 K": -216}, "c": {"300 K": -711, "600 K": -343, "900 K": -228}}, "undoped_conductivity_over_relaxation_time_1e18_per_ohm_m_s": {"300 K": 0.00024, "600 K": 0.067, "900 K": 0.52}, "undoped_conductivity_over_relaxation_time_by_axis_1e18_per_ohm_m_s": {"a": {"300 K": 0.00025, "600 K": 0.068, "900 K": 0.53}, "b": {"300 K": 0.00026, "600 K": 0.069, "900 K": 0.54}, "c": {"300 K": 0.00022, "600 K": 0.062, "900 K": 0.5}}, "undoped_carriers_of_each_sign_per_cm3": {"300 K": 1000000000000000.0, "600 K": 3.3e+17, "900 K": 3.1e+18}, "fermi_level_above_the_conduction_band_bottom_eV": {"300 K": [0.01, 0.12, 0.43, null], "600 K": [-0.05, 0.1, 0.42, null], "900 K": [-0.04, 0.07, 0.41, null]}, "conductivity_mass_in_electron_masses": {"300 K": [0.13, 0.16, 0.25, null], "600 K": [0.15, 0.17, 0.26, null], "900 K": [0.18, 0.19, 0.27, null]}, "seebeck_mass_in_electron_masses": {"300 K": [0.12, 0.13, 0.19, null], "600 K": [0.13, 0.14, 0.19, null], "900 K": [0.14, 0.15, 0.2, null]}, "highest_power_factor_over_relaxation_time_1e10_W_per_m_K2_s": {"300 K": 1.3, "600 K": 3.6, "900 K": 6.8}, "doping_at_that_power_factor_per_cm3": {"300 K": 4e+18, "600 K": 1e+19, "900 K": 4e+19}, "seebeck_coefficient_at_that_power_factor_microvolt_per_K": {"300 K": -131, "600 K": -127, "900 K": -116}, "gap_of_these_bands_eV": 0.46}, "ground_state": {"method": "r²SCAN", "program": "dft", "energy_above_hull_meV_per_atom": 41, "magnetic_order": "none"}, "notes_on_the_results": {"notes": ["The undoped crystal's own electrons and holes change the coefficient by 10 μV/K or more up to 10¹⁸ per cm³ at 600 K and up to 10¹⁸ at 900 K, and the second set's often at heavier doping and lower temperature too. Those values hang on the gap, and on giving electrons and holes the same relaxation time. r²SCAN usually makes a gap too narrow. HSE06 gives these bands a gap of 1.59 eV.", "The bands have a gap of 0.46 eV, against a gap of 0.48 eV without spin–orbit coupling.", "Within 0.3 eV of their bottom, the conduction bands have minima at Γ (one valley).", "A null Seebeck coefficient at one doping is where the Fermi level would lie over 0.5 eV beyond the gap, which wasn't calculated.", "The remaining notes are on the crystal's structure and ground state.", "Learned potentials relaxed some other structures of this formula and put them higher, and DFT didn't calculate them, so one may still be lower."]}, "run_times": {"this_property": ["r²SCAN+SOC single point with band energies, 4 runs (16 atoms, 96 k-points): from 34 s (bands at 25 k-points) to 53 s (bands at 29 k-points) on 16 vCPUs, summing to 2.8 min.", "BoltzTraP2, band interpolation and Boltzmann transport (16 atoms, 22 bands, 123 irreducible k-points): 14 s on 4 vCPUs (AMD EPYC).", "BoltzTraP2, band interpolation and search for valleys (16 atoms, 22 bands, 123 irreducible k-points): 8 s on 4 vCPUs (AMD EPYC).", "Together these used 47 vCPU-minutes."]}}